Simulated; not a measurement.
{"material": "amorphous Mg₀.₆Y₀.₄O₁.₂ on 4H-SiC", "family": "amorphous insulators on GaN and silicon carbide", "design": {"channel": "4H-SiC", "host": "Mg", "guest": "Y", "share": 0.4, "nitrogen": 0}, "what": "one periodic stack of amorphous Mg₀.₆Y₀.₄O₁.₂ and 4H-SiC(0001), with two interfaces", "formula": "Mg30Y20C120H24O72Si120", "method": "Quenched from the melt with the learned potential PET-MAD, and partly relaxed in r²SCAN with the channel's inner planes held. The barriers use this stack's line-up, HSE06 edges for the channel, and dielectric-dependent PBE0 edges for the vibrating glass. The channel is two mirrored halves, whose backs are capped with hydrogen and face each other across a gap.", "check_against_measurements": {"summary": "Barriers for holes were compared with 18 photoemission values from three groups, mostly of simple oxides on GaN. A change of insulator within one group's values was 0.63 eV off, against 1.03 eV for predicting no change, but among the metal oxides alone it was hardly better than predicting no change. Barriers for electrons failed the same check (1.6 eV off, no better than no change), and oxynitrides, the interface's own dipole and the other properties are unchecked.", "properties": {"barrier for holes": {"bar": "missed, with an error in a change of 0.63 eV, where 0.5 was allowed and predicting no change gives 1.03", "least_change_taken_as_resolved": "0.65 eV"}}, "failed": {"barrier for electrons": "an error in a change of 1.63 eV, against a bar of 0.50 and 1.60 for predicting no change"}}, "known_limit": "Against 12 measured cases on GaN and SiC, ten of this method's conduction edges were within about 0.8 eV, as often high as low. MgO's was about 3 eV too low, and that of an oxide of Al and Ti 1.5 eV too high. So a change in the barrier for electrons between insulators was no better than predicting none.", "caveats": ["By our own rule, a cell is partly crystallised if its cations' strongest Bragg peak is over half a perfect crystal's. Glassy ones have 0.15 to 0.4 of it, and some lie between.", "The hybrid's gaps of these glasses can miss those of real films by about 2 eV either way. Silica's is 9.9 eV against a measured 8.9 (Afanas'ev and Stesmans, 2000), and MgO's barriers on GaN are 2.3 eV for holes and 0.1 for electrons, against a measured 1.2 and 2.8 (Supardan and colleagues, 2019)."], "why_null": "On GaN, this method put the conduction edge about 3 eV too low for MgO, and 1.5 eV too high for an oxide of Al and Ti, so it gives no barrier for electrons for insulators like those.", "quench_ps": 13.8, "partly_crystallised": false, "strongest_bragg_peak_of_the_cations": 0.189, "barriers_ev": {"electrons": null, "holes": 2.401}, "r2scan_gap_at_one_k_point_ev": 2.539, "largest_force_left_ev_angstrom": 0.477, "structure_from_learned_potential": {"lattice_angstrom": [[9.228, 5.328, 0.0], [-9.228, 5.328, 0.0], [0.0, 0.0, 46.023]], "sites_fractional": [["Si", 0.996, 0.4978, 0.5957], ["Si", 0.1668, 0.8411, 0.5939], ["Si", 0.9922, 0.0005, 0.5964], ["Si", 0.1605, 0.3341, 0.5965], ["Si", 0.3294, 0.6744, 0.597], ["Si", 0.3301, 0.1705, 0.5957], ["Si", 0.4967, 0.5033, 0.595], ["Si", 0.6595, 0.8306, 0.5943], ["Si", 0.4979, 0.0088, 0.5943], ["Si", 0.6664, 0.3421, 0.5957], ["Si", 0.8379, 0.6705, 0.5945], ["Si", 0.8269, 0.1686, 0.597], ["C", 0.1625, 0.6688, 0.5825], ["C", 0.3317, 0.0062, 0.5807], ["C", 0.1616, 0.1679, 0.5826], ["C", 0.3291, 0.5043, 0.5831], ["C", 0.4958, 0.8373, 0.5818], ["C", 0.4972, 0.3369, 0.5822], ["C", 0.6663, 0.6665, 0.5817], ["C", 0.8272, 0.0016, 0.5827], ["C", 0.6663, 0.1738, 0.582], ["C", 0.8336, 0.5027, 0.5813], ["C", 0.9992, 0.8391, 0.5813], ["C", 0.9953, 0.3318, 0.5823], ["Si", 0.166, 0.6667, 0.541], ["Si", 0.3331, 0.0012, 0.5402], ["Si", 0.1656, 0.1667, 0.5412], ["Si", 0.3324, 0.5008, 0.5413], ["Si", 0.4989, 0.8337, 0.5408], ["Si", 0.4995, 0.3338, 0.5409], ["Si", 0.6666, 0.6662, 0.5406], ["Si", 0.8325, 0.0008, 0.5411], ["Si", 0.6672, 0.1682, 0.5409], ["Si", 0.8334, 0.5002, 0.5406], ["Si", 1.0, 0.8347, 0.5405], ["Si", 0.9989, 0.3326, 0.541], ["C", 0.1667, 0.5, 0.5272], ["C", 0.3333, 0.8333, 0.5272], ["C", 0.1667, 1.0, 0.5272], ["C", 0.3333, 0.3333, 0.5272], ["C", 0.5, 0.6667, 0.5272], ["C", 0.5, 0.1667, 0.5272], ["C", 0.6667, 0.5, 0.5272], ["C", 0.8333, 0.8333, 0.5272], ["C", 0.6667, 1.0, 0.5272], ["C", 0.8333, 0.3333, 0.5272], ["C", 0.0, 0.6667, 0.5272], ["C", 0.0, 0.1667, 0.5272], ["Si", 0.1667, 0.5, 0.486], ["Si", 0.3333, 0.8333, 0.486], ["Si", 0.1667, 1.0, 0.486], ["Si", 0.3333, 0.3333, 0.486], ["Si", 0.5, 0.6667, 0.486], ["Si", 0.5, 0.1667, 0.486], ["Si", 0.6667, 0.5, 0.486], ["Si", 0.8333, 0.8333, 0.486], ["Si", 0.6667, 1.0, 0.486], ["Si", 0.8333, 0.3333, 0.486], ["Si", 0.0, 0.6667, 0.486], ["Si", 0.0, 0.1667, 0.486], ["C", 0.1667, 0.6667, 0.4723], ["C", 0.3333, 0.0, 0.4723], ["C", 0.1667, 0.1667, 0.4723], ["C", 0.3333, 0.5, 0.4723], ["C", 0.5, 0.8333, 0.4723], ["C", 0.5, 0.3333, 0.4723], ["C", 0.6667, 0.6667, 0.4723], ["C", 0.8333, 0.0, 0.4723], ["C", 0.6667, 0.1667, 0.4723], ["C", 0.8333, 0.5, 0.4723], ["C", 0.0, 0.8333, 0.4723], ["C", 0.0, 0.3333, 0.4723], ["Si", 0.1667, 0.6667, 0.4313], ["Si", 0.3333, 0.0, 0.4313], ["Si", 0.1667, 0.1667, 0.4313], ["Si", 0.3333, 0.5, 0.4313], ["Si", 0.5, 0.8333, 0.4313], ["Si", 0.5, 0.3333, 0.4313], ["Si", 0.6667, 0.6667, 0.4313], ["Si", 0.8333, 0.0, 0.4313], ["Si", 0.6667, 0.1667, 0.4313], ["Si", 0.8333, 0.5, 0.4313], ["Si", 0.0, 0.8333, 0.4313], ["Si", 0.0, 0.3333, 0.4313], ["C", 1.0, 0.5, 0.4178], ["C", 0.1667, 0.8333, 0.4178], ["C", 0.0, 0.0, 0.4178], ["C", 0.1667, 0.3333, 0.4178], ["C", 0.3333, 0.6667, 0.4178], ["C", 0.3333, 0.1667, 0.4178], ["C", 0.5, 0.5, 0.4178], ["C", 0.6667, 0.8333, 0.4178], ["C", 0.5, 1.0, 0.4178], ["C", 0.6667, 0.3333, 0.4178], ["C", 0.8333, 0.6667, 0.4178], ["C", 0.8333, 0.1667, 0.4178], ["Si", 1.0, 0.5, 0.3766], ["Si", 0.1667, 0.8333, 0.3766], ["Si", 0.0, 0.0, 0.3766], ["Si", 0.1667, 0.3333, 0.3766], ["Si", 0.3333, 0.6667, 0.3766], ["Si", 0.3333, 0.1667, 0.3766], ["Si", 0.5, 0.5, 0.3766], ["Si", 0.6667, 0.8333, 0.3766], ["Si", 0.5, 1.0, 0.3766], ["Si", 0.6667, 0.3333, 0.3766], ["Si", 0.8333, 0.6667, 0.3766], ["Si", 0.8333, 0.1667, 0.3766], ["C", 0.1667, 0.6667, 0.3629], ["C", 0.3333, 0.0, 0.3629], ["C", 0.1667, 0.1667, 0.3629], ["C", 0.3333, 0.5, 0.3629], ["C", 0.5, 0.8333, 0.3629], ["C", 0.5, 0.3333, 0.3629], ["C", 0.6667, 0.6667, 0.3629], ["C", 0.8333, 0.0, 0.3629], ["C", 0.6667, 0.1667, 0.3629], ["C", 0.8333, 0.5, 0.3629], ["C", 0.0, 0.8333, 0.3629], ["C", 0.0, 0.3333, 0.3629], ["H", 0.1667, 0.6667, 0.3397], ["H", 0.3333, 0.0, 0.3397], ["H", 0.1667, 0.1667, 0.3397], ["H", 0.3333, 0.5, 0.3397], ["H", 0.5, 0.8333, 0.3397], ["H", 0.5, 0.3333, 0.3397], ["H", 0.6667, 0.6667, 0.3397], ["H", 0.8333, 0.0, 0.3397], ["H", 0.6667, 0.1667, 0.3397], ["H", 0.8333, 0.5, 0.3397], ["H", 0.0, 0.8333, 0.3397], ["H", 0.0, 0.3333, 0.3397], ["Si", 0.0009, 0.502, 0.9987], ["Si", 0.1677, 0.8343, 0.9998], ["Si", 0.0071, 0.0055, 0.0021], ["Si", 0.1714, 0.3356, 0.999], ["Si", 0.3365, 0.6686, 0.9988], ["Si", 0.3394, 0.1668, 0.0018], ["Si", 0.5041, 0.5022, 0.9988], ["Si", 0.6704, 0.836, 0.9999], ["Si", 0.5025, 0.0005, 0.9994], ["Si", 0.6682, 0.334, 0.9999], ["Si", 0.8366, 0.6725, 0.0012], ["Si", 0.8353, 0.1669, 0.999], ["C", 0.1682, 0.667, 0.0127], ["C", 0.336, 0.9979, 0.014], ["C", 0.1731, 0.1719, 0.0142], ["C", 0.3369, 0.5022, 0.0128], ["C", 0.5026, 0.8347, 0.0129], ["C", 0.5042, 0.3368, 0.0138], ["C", 0.6681, 0.6688, 0.0135], ["C", 0.8362, 0.0024, 0.0138], ["C", 0.6685, 0.167, 0.0131], ["C", 0.8353, 0.5025, 0.0131], ["C", 0.0035, 0.8359, 0.0145], ["C", 0.0023, 0.3347, 0.0121], ["Si", 0.1669, 0.6665, 0.0542], ["Si", 0.3339, 0.9992, 0.0549], ["Si", 0.1679, 0.1682, 0.055], ["Si", 0.3339, 0.5003, 0.0542], ["Si", 0.5001, 0.8334, 0.0544], ["Si", 0.501, 0.3345, 0.0548], ["Si", 0.6665, 0.6669, 0.0547], ["Si", 0.8334, 0.0005, 0.0548], ["Si", 0.6668, 0.1665, 0.0544], ["Si", 0.8338, 0.5003, 0.0545], ["Si", 0.0007, 0.8336, 0.0552], ["Si", 0.0004, 0.3336, 0.0541], ["C", 0.1667, 0.5, 0.0683], ["C", 0.3333, 0.8333, 0.0683], ["C", 0.1667, 1.0, 0.0683], ["C", 0.3333, 0.3333, 0.0683], ["C", 0.5, 0.6667, 0.0683], ["C", 0.5, 0.1667, 0.0683], ["C", 0.6667, 0.5, 0.0683], ["C", 0.8333, 0.8333, 0.0683], ["C", 0.6667, 1.0, 0.0683], ["C", 0.8333, 0.3333, 0.0683], ["C", 0.0, 0.6667, 0.0683], ["C", 0.0, 0.1667, 0.0683], ["Si", 0.1667, 0.5, 0.1094], ["Si", 0.3333, 0.8333, 0.1094], ["Si", 0.1667, 1.0, 0.1094], ["Si", 0.3333, 0.3333, 0.1094], ["Si", 0.5, 0.6667, 0.1094], ["Si", 0.5, 0.1667, 0.1094], ["Si", 0.6667, 0.5, 0.1094], ["Si", 0.8333, 0.8333, 0.1094], ["Si", 0.6667, 1.0, 0.1094], ["Si", 0.8333, 0.3333, 0.1094], ["Si", 0.0, 0.6667, 0.1094], ["Si", 0.0, 0.1667, 0.1094], ["C", 0.1667, 0.6667, 0.1231], ["C", 0.3333, 0.0, 0.1231], ["C", 0.1667, 0.1667, 0.1231], ["C", 0.3333, 0.5, 0.1231], ["C", 0.5, 0.8333, 0.1231], ["C", 0.5, 0.3333, 0.1231], ["C", 0.6667, 0.6667, 0.1231], ["C", 0.8333, 0.0, 0.1231], ["C", 0.6667, 0.1667, 0.1231], ["C", 0.8333, 0.5, 0.1231], ["C", 0.0, 0.8333, 0.1231], ["C", 0.0, 0.3333, 0.1231], ["Si", 0.1667, 0.6667, 0.1641], ["Si", 0.3333, 0.0, 0.1641], ["Si", 0.1667, 0.1667, 0.1641], ["Si", 0.3333, 0.5, 0.1641], ["Si", 0.5, 0.8333, 0.1641], ["Si", 0.5, 0.3333, 0.1641], ["Si", 0.6667, 0.6667, 0.1641], ["Si", 0.8333, 0.0, 0.1641], ["Si", 0.6667, 0.1667, 0.1641], ["Si", 0.8333, 0.5, 0.1641], ["Si", 0.0, 0.8333, 0.1641], ["Si", 0.0, 0.3333, 0.1641], ["C", 1.0, 0.5, 0.1777], ["C", 0.1667, 0.8333, 0.1777], ["C", 0.0, 0.0, 0.1777], ["C", 0.1667, 0.3333, 0.1777], ["C", 0.3333, 0.6667, 0.1777], ["C", 0.3333, 0.1667, 0.1777], ["C", 0.5, 0.5, 0.1777], ["C", 0.6667, 0.8333, 0.1777], ["C", 0.5, 1.0, 0.1777], ["C", 0.6667, 0.3333, 0.1777], ["C", 0.8333, 0.6667, 0.1777], ["C", 0.8333, 0.1667, 0.1777], ["Si", 1.0, 0.5, 0.2188], ["Si", 0.1667, 0.8333, 0.2188], ["Si", 0.0, 0.0, 0.2188], ["Si", 0.1667, 0.3333, 0.2188], ["Si", 0.3333, 0.6667, 0.2188], ["Si", 0.3333, 0.1667, 0.2188], ["Si", 0.5, 0.5, 0.2188], ["Si", 0.6667, 0.8333, 0.2188], ["Si", 0.5, 1.0, 0.2188], ["Si", 0.6667, 0.3333, 0.2188], ["Si", 0.8333, 0.6667, 0.2188], ["Si", 0.8333, 0.1667, 0.2188], ["C", 0.1667, 0.6667, 0.2325], ["C", 0.3333, 0.0, 0.2325], ["C", 0.1667, 0.1667, 0.2325], ["C", 0.3333, 0.5, 0.2325], ["C", 0.5, 0.8333, 0.2325], ["C", 0.5, 0.3333, 0.2325], ["C", 0.6667, 0.6667, 0.2325], ["C", 0.8333, 0.0, 0.2325], ["C", 0.6667, 0.1667, 0.2325], ["C", 0.8333, 0.5, 0.2325], ["C", 0.0, 0.8333, 0.2325], ["C", 0.0, 0.3333, 0.2325], ["H", 0.1667, 0.6667, 0.2558], ["H", 0.3333, 0.0, 0.2558], ["H", 0.1667, 0.1667, 0.2558], ["H", 0.3333, 0.5, 0.2558], ["H", 0.5, 0.8333, 0.2558], ["H", 0.5, 0.3333, 0.2558], ["H", 0.6667, 0.6667, 0.2558], ["H", 0.8333, 0.0, 0.2558], ["H", 0.6667, 0.1667, 0.2558], ["H", 0.8333, 0.5, 0.2558], ["H", 0.0, 0.8333, 0.2558], ["H", 0.0, 0.3333, 0.2558], ["O", 0.5991, 0.3727, 0.6889], ["Y", 0.7746, 0.9032, 0.8779], ["Mg", 0.028, 0.4484, 0.7601], ["Mg", 0.4388, 0.8824, 0.7661], ["O", 0.827, 0.1547, 0.963], ["O", 0.7933, 0.2597, 0.6932], ["O", 0.6283, 0.06, 0.7713], ["O", 0.6692, 0.1787, 0.9015], ["Y", 0.6849, 0.5655, 0.6605], ["Mg", 0.8914, 0.668, 0.8818], ["O", 0.1548, 0.3317, 0.6324], ["O", 0.8146, 0.3375, 0.7558], ["O", 0.3979, 0.6956, 0.8555], ["O", 0.2192, 0.8749, 0.683], ["Y", 0.2221, 0.9238, 0.8233], ["Mg", 0.1146, 0.0213, 0.8845], ["O", 0.9968, 0.5039, 0.9626], ["O", 0.218, 0.3649, 0.8385], ["Y", 0.4461, 0.0903, 0.8808], ["O", 0.0556, 0.9621, 0.7339], ["Mg", 0.6738, 0.1734, 0.9432], ["O", 0.8046, 0.5296, 0.8095], ["Mg", 0.1702, 0.3369, 0.8792], ["O", 0.2056, 0.5129, 0.9027], ["O", 0.5038, 0.0005, 0.9627], ["O", 0.8167, 0.1667, 0.6337], ["Y", 0.9994, 0.3285, 0.6671], ["O", 0.4872, 0.7782, 0.7941], ["O", 0.9113, 0.903, 0.914], ["O", 0.9928, 0.4846, 0.6313], ["O", 0.8316, 0.275, 0.8329], ["O", 0.8355, 0.7924, 0.7787], ["O", 0.6892, 0.5465, 0.7438], ["Mg", 0.4767, 0.666, 0.6546], ["O", 0.0037, 0.129, 0.8715], ["Y", 0.8079, 0.7819, 0.7254], ["O", 0.554, 0.9443, 0.6784], ["Mg", 0.2337, 0.5386, 0.7117], ["Mg", 0.0054, 0.9872, 0.7747], ["O", 0.3614, 0.8776, 0.909], ["Mg", 0.3243, 0.9888, 0.9421], ["O", 0.4935, 0.0269, 0.6292], ["Mg", 0.7056, 0.9261, 0.7831], ["O", 0.6446, 0.8076, 0.6293], ["Y", 0.3014, 0.5759, 0.8142], ["O", 0.697, 0.8988, 0.7371], ["Mg", 0.8557, 0.615, 0.7724], ["O", 0.3409, 0.2954, 0.744], ["Mg", 0.1336, 0.1893, 0.7206], ["O", 0.9474, 0.102, 0.6922], ["O", 0.0038, 0.6198, 0.7475], ["O", 0.5111, 0.5031, 0.9628], ["Mg", 0.5087, 0.4305, 0.7685], ["O", 0.083, 0.8288, 0.872], ["O", 0.6755, 0.8393, 0.9639], ["Mg", 0.3216, 0.3496, 0.6527], ["Mg", 0.1654, 0.5076, 0.9441], ["Mg", 0.3651, 0.8722, 0.6546], ["O", 0.3721, 0.5124, 0.6859], ["Mg", 0.4815, 0.8277, 0.9376], ["O", 0.0694, 0.5356, 0.6898], ["Mg", 0.8244, 0.5067, 0.9462], ["O", 0.3998, 0.4182, 0.8929], ["O", 0.3251, 0.1783, 0.6316], ["O", 0.9106, 0.1023, 0.7779], ["O", 0.4434, 0.994, 0.8381], ["O", 0.6759, 0.3324, 0.9643], ["Mg", 0.6713, 0.6732, 0.939], ["Mg", 0.969, 0.5109, 0.8271], ["Mg", 0.8564, 0.0032, 0.9463], ["O", 0.6588, 0.7437, 0.6852], ["O", 0.8583, 0.672, 0.63], ["Mg", 0.5234, 0.871, 0.8324], ["O", 0.486, 0.2614, 0.7913], ["Y", 0.3395, 0.3083, 0.937], ["O", 0.4912, 0.507, 0.6316], ["O", 0.4836, 0.5137, 0.8052], ["O", 0.1703, 0.0878, 0.8], ["Y", 0.1929, 0.6963, 0.877], ["O", 0.0806, 0.3472, 0.7299], ["O", 0.3359, 0.6699, 0.9631], ["O", 0.3326, 0.6931, 0.6331], ["O", 0.0739, 0.4346, 0.7992], ["O", 0.2868, 0.9343, 0.7695], ["O", 0.8783, 0.6635, 0.6911], ["Y", 0.8221, 0.1468, 0.7361], ["Y", 0.0382, 0.6698, 0.6588], ["Y", 0.6826, 0.2532, 0.7968], ["O", 0.3517, 0.1611, 0.967], ["Y", 0.1726, 0.8196, 0.7298], ["O", 0.2791, 0.1024, 0.9133], ["Mg", 0.4189, 0.6117, 0.8905], ["O", 0.2593, 0.2171, 0.6862], ["O", 0.9761, 0.9919, 0.6323], ["Mg", 0.3147, 0.132, 0.7685], ["Y", 0.3831, 0.2946, 0.8308], ["O", 0.2719, 0.0995, 0.8549], ["O", 0.1674, 0.6925, 0.8281], ["Y", 0.6129, 0.1907, 0.6634], ["O", 0.3446, 0.7423, 0.7303], ["Mg", 0.6031, 0.481, 0.8834], ["Mg", 0.0048, 0.8535, 0.9457], ["Y", 0.8131, 0.4559, 0.7164], ["Y", 0.7003, 0.6745, 0.818], ["O", 0.7294, 0.9096, 0.8301], ["Mg", 0.5336, 0.8128, 0.7103], ["O", 0.9464, 0.5212, 0.8714], ["O", 0.5794, 0.3226, 0.859], ["Y", 0.7737, 0.9689, 0.6616], ["O", 0.1804, 0.3436, 0.9628], ["O", 0.1619, 0.8411, 0.9641], ["O", 0.1777, 0.8555, 0.6295], ["O", 0.0145, 0.0128, 0.9669], ["O", 0.5887, 0.7661, 0.9099], ["O", 0.7476, 0.5601, 0.9138], ["Mg", 0.4283, 0.371, 0.707], ["O", 0.8405, 0.6822, 0.9651], ["Mg", 0.7704, 0.3227, 0.8704], ["Y", 0.9937, 0.2107, 0.8214], ["Y", 0.1546, 0.024, 0.6615], ["O", 0.6694, 0.3599, 0.6312], ["O", 0.7297, 0.6826, 0.864]]}, "structure_after_r2scan": {"lattice_angstrom": [[9.228, 5.328, 0.0], [-9.228, 5.328, 0.0], [0.0, 0.0, 46.023]], "sites_fractional": [["Si", 0.9963, 0.4955, 0.5952], ["Si", 0.1671, 0.8376, 0.5941], ["Si", 0.9944, 0.9991, 0.5965], ["Si", 0.1632, 0.3326, 0.5959], ["Si", 0.3307, 0.6706, 0.5966], ["Si", 0.3311, 0.1675, 0.5956], ["Si", 0.499, 0.5007, 0.5948], ["Si", 0.6611, 0.8292, 0.5942], ["Si", 0.4978, 0.0042, 0.5945], ["Si", 0.6667, 0.3378, 0.5957], ["Si", 0.8381, 0.668, 0.5951], ["Si", 0.8278, 0.165, 0.5967], ["C", 0.1634, 0.6662, 0.5824], ["C", 0.3322, 0.0029, 0.5809], ["C", 0.1631, 0.166, 0.5824], ["C", 0.3313, 0.5021, 0.5828], ["C", 0.4967, 0.8348, 0.5816], ["C", 0.4982, 0.334, 0.5821], ["C", 0.6676, 0.6651, 0.5817], ["C", 0.8291, 0.9994, 0.5826], ["C", 0.6663, 0.17, 0.5822], ["C", 0.8335, 0.5003, 0.5814], ["C", 0.9996, 0.8365, 0.5817], ["C", 0.9965, 0.3298, 0.5823], ["Si", 0.1662, 0.6664, 0.541], ["Si", 0.3331, 0.0008, 0.5404], ["Si", 0.1657, 0.1662, 0.5411], ["Si", 0.3328, 0.5005, 0.5412], ["Si", 0.499, 0.8334, 0.5407], ["Si", 0.4997, 0.3332, 0.5409], ["Si", 0.667, 0.6659, 0.5407], ["Si", 0.8328, 0.0003, 0.5411], ["Si", 0.667, 0.1675, 0.5409], ["Si", 0.8333, 0.4999, 0.5407], ["Si", 0.9998, 0.8341, 0.5407], ["Si", 0.999, 0.3321, 0.541], ["C", 0.1667, 0.5, 0.5272], ["C", 0.3333, 0.8333, 0.5272], ["C", 0.1667, 1.0, 0.5272], ["C", 0.3333, 0.3333, 0.5272], ["C", 0.5, 0.6667, 0.5272], ["C", 0.5, 0.1667, 0.5272], ["C", 0.6667, 0.5, 0.5272], ["C", 0.8333, 0.8333, 0.5272], ["C", 0.6667, 1.0, 0.5272], ["C", 0.8333, 0.3333, 0.5272], ["C", 0.0, 0.6667, 0.5272], ["C", 0.0, 0.1667, 0.5272], ["Si", 0.1667, 0.5, 0.486], ["Si", 0.3333, 0.8333, 0.486], ["Si", 0.1667, 1.0, 0.486], ["Si", 0.3333, 0.3333, 0.486], ["Si", 0.5, 0.6667, 0.486], ["Si", 0.5, 0.1667, 0.486], ["Si", 0.6667, 0.5, 0.486], ["Si", 0.8333, 0.8333, 0.486], ["Si", 0.6667, 1.0, 0.486], ["Si", 0.8333, 0.3333, 0.486], ["Si", 0.0, 0.6667, 0.486], ["Si", 0.0, 0.1667, 0.486], ["C", 0.1667, 0.6667, 0.4723], ["C", 0.3333, 0.0, 0.4723], ["C", 0.1667, 0.1667, 0.4723], ["C", 0.3333, 0.5, 0.4723], ["C", 0.5, 0.8333, 0.4723], ["C", 0.5, 0.3333, 0.4723], ["C", 0.6667, 0.6667, 0.4723], ["C", 0.8333, 0.0, 0.4723], ["C", 0.6667, 0.1667, 0.4723], ["C", 0.8333, 0.5, 0.4723], ["C", 0.0, 0.8333, 0.4723], ["C", 0.0, 0.3333, 0.4723], ["Si", 0.1667, 0.6667, 0.4313], ["Si", 0.3333, 0.0, 0.4313], ["Si", 0.1667, 0.1667, 0.4313], ["Si", 0.3333, 0.5, 0.4313], ["Si", 0.5, 0.8333, 0.4313], ["Si", 0.5, 0.3333, 0.4313], ["Si", 0.6667, 0.6667, 0.4313], ["Si", 0.8333, 0.0, 0.4313], ["Si", 0.6667, 0.1667, 0.4313], ["Si", 0.8333, 0.5, 0.4313], ["Si", 0.0, 0.8333, 0.4313], ["Si", 0.0, 0.3333, 0.4313], ["C", 1.0, 0.5, 0.4178], ["C", 0.1667, 0.8333, 0.4178], ["C", 0.0, 0.0, 0.4178], ["C", 0.1667, 0.3333, 0.4178], ["C", 0.3333, 0.6667, 0.4178], ["C", 0.3333, 0.1667, 0.4178], ["C", 0.5, 0.5, 0.4178], ["C", 0.6667, 0.8333, 0.4178], ["C", 0.5, 1.0, 0.4178], ["C", 0.6667, 0.3333, 0.4178], ["C", 0.8333, 0.6667, 0.4178], ["C", 0.8333, 0.1667, 0.4178], ["Si", 1.0, 0.5, 0.3766], ["Si", 0.1667, 0.8333, 0.3766], ["Si", 0.0, 0.0, 0.3766], ["Si", 0.1667, 0.3333, 0.3766], ["Si", 0.3333, 0.6667, 0.3766], ["Si", 0.3333, 0.1667, 0.3766], ["Si", 0.5, 0.5, 0.3766], ["Si", 0.6667, 0.8333, 0.3766], ["Si", 0.5, 1.0, 0.3766], ["Si", 0.6667, 0.3333, 0.3766], ["Si", 0.8333, 0.6667, 0.3766], ["Si", 0.8333, 0.1667, 0.3766], ["C", 0.1667, 0.6667, 0.3629], ["C", 0.3333, 0.0, 0.3629], ["C", 0.1667, 0.1667, 0.3629], ["C", 0.3333, 0.5, 0.3629], ["C", 0.5, 0.8333, 0.3629], ["C", 0.5, 0.3333, 0.3629], ["C", 0.6667, 0.6667, 0.3629], ["C", 0.8333, 0.0, 0.3629], ["C", 0.6667, 0.1667, 0.3629], ["C", 0.8333, 0.5, 0.3629], ["C", 0.0, 0.8333, 0.3629], ["C", 0.0, 0.3333, 0.3629], ["H", 0.1667, 0.6667, 0.3397], ["H", 0.3333, 0.0, 0.3397], ["H", 0.1667, 0.1667, 0.3397], ["H", 0.3333, 0.5, 0.3397], ["H", 0.5, 0.8333, 0.3397], ["H", 0.5, 0.3333, 0.3397], ["H", 0.6667, 0.6667, 0.3397], ["H", 0.8333, 0.0, 0.3397], ["H", 0.6667, 0.1667, 0.3397], ["H", 0.8333, 0.5, 0.3397], ["H", 0.0, 0.8333, 0.3397], ["H", 0.0, 0.3333, 0.3397], ["Si", 0.0002, 0.4991, 0.9988], ["Si", 0.1673, 0.8317, 0.9994], ["Si", 0.0077, 0.0006, 0.0009], ["Si", 0.1717, 0.3322, 0.9988], ["Si", 0.3345, 0.665, 0.999], ["Si", 0.3374, 0.1626, 0.0017], ["Si", 0.5044, 0.5007, 0.9991], ["Si", 0.6673, 0.8322, 0.0002], ["Si", 0.5014, 0.9976, 0.9996], ["Si", 0.666, 0.3297, 0.0002], ["Si", 0.8369, 0.6703, 0.0007], ["Si", 0.8358, 0.1648, 0.9993], ["C", 0.1672, 0.6647, 0.0127], ["C", 0.3353, 0.9955, 0.0141], ["C", 0.1715, 0.1679, 0.0139], ["C", 0.3364, 0.4997, 0.0129], ["C", 0.5006, 0.8317, 0.0132], ["C", 0.5024, 0.3336, 0.0137], ["C", 0.6686, 0.6668, 0.0136], ["C", 0.8366, 0.9993, 0.0133], ["C", 0.6683, 0.1643, 0.0133], ["C", 0.8341, 0.4996, 0.0129], ["C", 0.0033, 0.8329, 0.0143], ["C", 0.0029, 0.3327, 0.0121], ["Si", 0.1666, 0.6662, 0.0541], ["Si", 0.3336, 0.9986, 0.0548], ["Si", 0.1675, 0.1674, 0.0547], ["Si", 0.3338, 0.4998, 0.0541], ["Si", 0.4996, 0.8329, 0.0544], ["Si", 0.5005, 0.3338, 0.0546], ["Si", 0.6667, 0.6665, 0.0546], ["Si", 0.8338, 0.9999, 0.0545], ["Si", 0.6667, 0.1659, 0.0545], ["Si", 0.8336, 0.5, 0.0544], ["Si", 0.0006, 0.8332, 0.0549], ["Si", 0.0007, 0.3333, 0.054], ["C", 0.1667, 0.5, 0.0683], ["C", 0.3333, 0.8333, 0.0683], ["C", 0.1667, 1.0, 0.0683], ["C", 0.3333, 0.3333, 0.0683], ["C", 0.5, 0.6667, 0.0683], ["C", 0.5, 0.1667, 0.0683], ["C", 0.6667, 0.5, 0.0683], ["C", 0.8333, 0.8333, 0.0683], ["C", 0.6667, 1.0, 0.0683], ["C", 0.8333, 0.3333, 0.0683], ["C", 0.0, 0.6667, 0.0683], ["C", 0.0, 0.1667, 0.0683], ["Si", 0.1667, 0.5, 0.1094], ["Si", 0.3333, 0.8333, 0.1094], ["Si", 0.1667, 1.0, 0.1094], ["Si", 0.3333, 0.3333, 0.1094], ["Si", 0.5, 0.6667, 0.1094], ["Si", 0.5, 0.1667, 0.1094], ["Si", 0.6667, 0.5, 0.1094], ["Si", 0.8333, 0.8333, 0.1094], ["Si", 0.6667, 1.0, 0.1094], ["Si", 0.8333, 0.3333, 0.1094], ["Si", 0.0, 0.6667, 0.1094], ["Si", 0.0, 0.1667, 0.1094], ["C", 0.1667, 0.6667, 0.1231], ["C", 0.3333, 0.0, 0.1231], ["C", 0.1667, 0.1667, 0.1231], ["C", 0.3333, 0.5, 0.1231], ["C", 0.5, 0.8333, 0.1231], ["C", 0.5, 0.3333, 0.1231], ["C", 0.6667, 0.6667, 0.1231], ["C", 0.8333, 0.0, 0.1231], ["C", 0.6667, 0.1667, 0.1231], ["C", 0.8333, 0.5, 0.1231], ["C", 0.0, 0.8333, 0.1231], ["C", 0.0, 0.3333, 0.1231], ["Si", 0.1667, 0.6667, 0.1641], ["Si", 0.3333, 0.0, 0.1641], ["Si", 0.1667, 0.1667, 0.1641], ["Si", 0.3333, 0.5, 0.1641], ["Si", 0.5, 0.8333, 0.1641], ["Si", 0.5, 0.3333, 0.1641], ["Si", 0.6667, 0.6667, 0.1641], ["Si", 0.8333, 0.0, 0.1641], ["Si", 0.6667, 0.1667, 0.1641], ["Si", 0.8333, 0.5, 0.1641], ["Si", 0.0, 0.8333, 0.1641], ["Si", 0.0, 0.3333, 0.1641], ["C", 1.0, 0.5, 0.1777], ["C", 0.1667, 0.8333, 0.1777], ["C", 0.0, 0.0, 0.1777], ["C", 0.1667, 0.3333, 0.1777], ["C", 0.3333, 0.6667, 0.1777], ["C", 0.3333, 0.1667, 0.1777], ["C", 0.5, 0.5, 0.1777], ["C", 0.6667, 0.8333, 0.1777], ["C", 0.5, 1.0, 0.1777], ["C", 0.6667, 0.3333, 0.1777], ["C", 0.8333, 0.6667, 0.1777], ["C", 0.8333, 0.1667, 0.1777], ["Si", 1.0, 0.5, 0.2188], ["Si", 0.1667, 0.8333, 0.2188], ["Si", 0.0, 0.0, 0.2188], ["Si", 0.1667, 0.3333, 0.2188], ["Si", 0.3333, 0.6667, 0.2188], ["Si", 0.3333, 0.1667, 0.2188], ["Si", 0.5, 0.5, 0.2188], ["Si", 0.6667, 0.8333, 0.2188], ["Si", 0.5, 1.0, 0.2188], ["Si", 0.6667, 0.3333, 0.2188], ["Si", 0.8333, 0.6667, 0.2188], ["Si", 0.8333, 0.1667, 0.2188], ["C", 0.1667, 0.6667, 0.2325], ["C", 0.3333, 0.0, 0.2325], ["C", 0.1667, 0.1667, 0.2325], ["C", 0.3333, 0.5, 0.2325], ["C", 0.5, 0.8333, 0.2325], ["C", 0.5, 0.3333, 0.2325], ["C", 0.6667, 0.6667, 0.2325], ["C", 0.8333, 0.0, 0.2325], ["C", 0.6667, 0.1667, 0.2325], ["C", 0.8333, 0.5, 0.2325], ["C", 0.0, 0.8333, 0.2325], ["C", 0.0, 0.3333, 0.2325], ["H", 0.1667, 0.6667, 0.2558], ["H", 0.3333, 0.0, 0.2558], ["H", 0.1667, 0.1667, 0.2558], ["H", 0.3333, 0.5, 0.2558], ["H", 0.5, 0.8333, 0.2558], ["H", 0.5, 0.3333, 0.2558], ["H", 0.6667, 0.6667, 0.2558], ["H", 0.8333, 0.0, 0.2558], ["H", 0.6667, 0.1667, 0.2558], ["H", 0.8333, 0.5, 0.2558], ["H", 0.0, 0.8333, 0.2558], ["H", 0.0, 0.3333, 0.2558], ["O", 0.5978, 0.348, 0.6892], ["Y", 0.7673, 0.8825, 0.8796], ["Mg", 0.0263, 0.4232, 0.7614], ["Mg", 0.4661, 0.8516, 0.7624], ["O", 0.8288, 0.1527, 0.9634], ["O", 0.8043, 0.2392, 0.6923], ["O", 0.6444, 0.0327, 0.773], ["O", 0.6791, 0.1675, 0.9018], ["Y", 0.6858, 0.5471, 0.6614], ["Mg", 0.8762, 0.644, 0.8863], ["O", 0.1608, 0.3318, 0.6318], ["O", 0.8129, 0.3087, 0.7566], ["O", 0.4033, 0.6829, 0.8541], ["O", 0.2247, 0.8667, 0.6833], ["Y", 0.2753, 0.9121, 0.8155], ["Mg", 0.1358, 0.0087, 0.8846], ["O", 0.9941, 0.4972, 0.9626], ["O", 0.2171, 0.3331, 0.8385], ["Y", 0.4622, 0.0723, 0.8803], ["O", 0.0892, 0.9501, 0.7377], ["Mg", 0.675, 0.1675, 0.9439], ["O", 0.809, 0.518, 0.8097], ["Mg", 0.1743, 0.3218, 0.8801], ["O", 0.1964, 0.5036, 0.902], ["O", 0.503, 0.9956, 0.9629], ["O", 0.8191, 0.1611, 0.6335], ["Y", 0.0059, 0.334, 0.664], ["O", 0.4928, 0.7465, 0.794], ["O", 0.8656, 0.872, 0.9182], ["O", 0.9926, 0.4815, 0.631], ["O", 0.8395, 0.2614, 0.8348], ["O", 0.8389, 0.7769, 0.7784], ["O", 0.6907, 0.5209, 0.7443], ["Mg", 0.4847, 0.6613, 0.653], ["O", 0.0152, 0.1059, 0.8724], ["Y", 0.8328, 0.7932, 0.723], ["O", 0.5549, 0.9206, 0.6787], ["Mg", 0.2372, 0.5141, 0.7115], ["Mg", 0.0181, 0.9647, 0.777], ["O", 0.3689, 0.8686, 0.9082], ["Mg", 0.326, 0.9831, 0.9415], ["O", 0.4933, 0.0166, 0.6296], ["Mg", 0.7231, 0.8983, 0.7834], ["O", 0.6473, 0.8092, 0.6291], ["Y", 0.3101, 0.5494, 0.8154], ["O", 0.6841, 0.8647, 0.7381], ["Mg", 0.8579, 0.5998, 0.7722], ["O", 0.3449, 0.2759, 0.7434], ["Mg", 0.136, 0.1669, 0.7229], ["O", 0.931, 0.0249, 0.6996], ["O", 0.0063, 0.5965, 0.7481], ["O", 0.514, 0.5028, 0.9632], ["Mg", 0.5136, 0.4022, 0.7689], ["O", 0.0641, 0.8034, 0.8968], ["O", 0.6659, 0.8331, 0.9644], ["Mg", 0.325, 0.3444, 0.6523], ["Mg", 0.1624, 0.4983, 0.9445], ["Mg", 0.3697, 0.8599, 0.6552], ["O", 0.3891, 0.5082, 0.6858], ["Mg", 0.4834, 0.8192, 0.939], ["O", 0.0882, 0.5323, 0.6882], ["Mg", 0.8182, 0.498, 0.9475], ["O", 0.3898, 0.4078, 0.8928], ["O", 0.326, 0.1736, 0.6314], ["O", 0.9275, 0.0841, 0.7774], ["O", 0.4992, 0.0081, 0.8331], ["O", 0.6696, 0.3232, 0.9645], ["Mg", 0.6775, 0.6767, 0.9386], ["Mg", 0.9718, 0.5013, 0.8277], ["Mg", 0.851, 0.9942, 0.9485], ["O", 0.6724, 0.7326, 0.6836], ["O", 0.8569, 0.6671, 0.6306], ["Mg", 0.54, 0.8525, 0.8308], ["O", 0.4847, 0.2271, 0.79], ["Y", 0.3534, 0.3098, 0.938], ["O", 0.4968, 0.5021, 0.6313], ["O", 0.4818, 0.4778, 0.8065], ["O", 0.191, 0.0612, 0.7993], ["Y", 0.1813, 0.689, 0.8805], ["O", 0.0809, 0.3253, 0.7293], ["O", 0.3317, 0.6631, 0.9632], ["O", 0.334, 0.6836, 0.6327], ["O", 0.0809, 0.4246, 0.8008], ["O", 0.3187, 0.9147, 0.7661], ["O", 0.8802, 0.6423, 0.692], ["Y", 0.8213, 0.1205, 0.7375], ["Y", 0.0416, 0.6651, 0.6592], ["Y", 0.6718, 0.2089, 0.8002], ["O", 0.346, 0.1523, 0.9668], ["Y", 0.1842, 0.7907, 0.7293], ["O", 0.3111, 0.1118, 0.9109], ["Mg", 0.4095, 0.6016, 0.8908], ["O", 0.2499, 0.2111, 0.6859], ["O", 0.9828, 0.9943, 0.6326], ["Mg", 0.3158, 0.1021, 0.7641], ["Y", 0.3715, 0.2516, 0.8294], ["O", 0.2708, 0.0348, 0.8531], ["O", 0.1648, 0.6937, 0.8314], ["Y", 0.6219, 0.1781, 0.6626], ["O", 0.3502, 0.7114, 0.7293], ["Mg", 0.5885, 0.4596, 0.8828], ["Mg", 0.0073, 0.8399, 0.941], ["Y", 0.8082, 0.4328, 0.7185], ["Y", 0.7006, 0.6478, 0.8186], ["O", 0.7447, 0.8951, 0.8293], ["Mg", 0.535, 0.7742, 0.7084], ["O", 0.9421, 0.5149, 0.8712], ["O", 0.5724, 0.3018, 0.8586], ["Y", 0.7794, 0.9588, 0.6622], ["O", 0.1845, 0.3386, 0.9626], ["O", 0.1636, 0.8373, 0.9639], ["O", 0.177, 0.8489, 0.6297], ["O", 0.0154, 0.0006, 0.9657], ["O", 0.5768, 0.7509, 0.9097], ["O", 0.7247, 0.5295, 0.9147], ["Mg", 0.4295, 0.3551, 0.7067], ["O", 0.841, 0.677, 0.9647], ["Mg", 0.7747, 0.3153, 0.8712], ["Y", 0.9896, 0.1879, 0.823], ["Y", 0.1599, 0.0168, 0.6613], ["O", 0.6706, 0.3505, 0.6314], ["O", 0.7276, 0.664, 0.8645]]}, "definitions": "The barrier for holes is the channel's valence edge less the insulator's, and that for electrons is the insulator's conduction edge less the channel's. By our own rule, the glass's valence edge passes over one filled level for every 20 anions, which in oxides usually puts it 0.2 to 0.7 eV under the highest, and with nitrogen can put it further. Its conduction edge passes over up to as many empty levels that are spread over fewer than ten atoms.", "run_times": ["r²SCAN and HSE06 on the channel's crystal (8 atoms): 8 s on 16 vCPUs (Intel Xeon).", "melt, quench and vibrations of the glass with PET-MAD, 6 runs (110 atoms): 3,032 to 3,095 s each on 4 vCPUs (AMD EPYC).", "r²SCAN relaxation of the glass in the DFT code, 6 runs (110 atoms): 83 to 278 s each on 16 vCPUs (AMD EPYC, Intel Xeon).", "levels of the glass in the DFT code, once with HSE06 and twice with dielectric-dependent PBE0, 6 runs (110 atoms): 227 to 669 s each on 16 vCPUs (AMD EPYC, Intel Xeon).", "melt and quench of the insulator on the channel with PET-MAD, 10 runs (290 atoms): 727 to 2,215 s each on 16 vCPUs (AMD EPYC, Intel Xeon).", "r²SCAN relaxation of the stack in the DFT code, 10 runs (386 atoms): 258 to 1,148 s each on 16 vCPUs (AMD EPYC, Intel Xeon)."]}